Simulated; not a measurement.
{"formula": "AgInTe2", "space_group": "Pna2_1", "property": "band gap under pressure", "method": {"name": "r²SCAN+rVV10, from cells of slightly less and more volume with the shape and atoms relaxed, at 0 K", "program": "dft", "known_error": "In our tests of r²SCAN on nine mostly stiff crystals without moments, the gap's dE/d ln V was on average 1.0 eV from the measured one and its dE/dP 7 meV per GPa, though a soft crystal's error per GPa can be many times that."}, "notes": ["The slopes leave out spin–orbit coupling, which can change them.", "The remaining notes are on the crystal's structure and ground state.", "r²SCAN+rVV10 puts Cu's and Ag's filled d levels too high, so such a compound's gap is typically 0.6 to 1.1 eV too narrow, and can close.", "With spin–orbit coupling a gap in r²SCAN+rVV10 is usually too narrow, so it needn't be nearer the real one than the gap without."], "structure": {"cell": {"a": 7.846, "b": 9.11, "c": 7.488}, "sites": [["Ag", "4a", 0.0906, 0.1233, 0], ["In", "4a", 0.0777, 0.626, 0.0045], ["Te", "4a", 0.0786, 0.6299, 0.629], ["Te", "4a", 0.0852, 0.1206, 0.6298]], "relaxed_in": "r²SCAN+rVV10", "starting_structure": "a guess, made by putting other elements into another crystal's structure, and relaxing or resizing it with learned potentials"}, "values": {"gap_slope_with_pressure_meV_per_GPa": 51.7, "gap_slope_with_log_volume_eV": -2.27, "least_direct_gap_slope_with_log_volume_eV": -2.27, "hydrostatic_bulk_modulus_GPa": 44.0}, "measured": ["Measured on AgInTe2 (chalcopyrite, I-42d): bulk modulus 29.6 GPa."], "ground_state": {"method": "r²SCAN+rVV10", "program": "dft", "energy_above_hull_meV_per_atom": 6, "band_gap_eV": 0.65, "band_gap_with_spin_orbit_eV": 0.45, "magnetic_order": "none"}, "notes_on_the_results": {"notes": ["With 2% less and more volume (steps of 0.02 in ln V), and the shape and atoms relaxed, the pressure changes by +0.92 and −0.84 GPa, which is a bulk modulus of 44.0 GPa. Each 1% of volume changes a by 0.34%, b by 0.36% and c by 0.29%.", "The r²SCAN+rVV10 gap changes by +47 meV when squeezed and by −44 meV when stretched, so dE/d ln V is −2.27 eV and dE/dP is 51.7 meV per GPa.", "The gap stays direct, so the least direct gap has nearly the same slope.", "The remaining notes are on the crystal's structure and ground state.", "The crystal lies 6 meV per atom above another structure of this formula, a measured one (COD 1509412) in space group I-42d."]}, "run_times": {"this_property": ["r²SCAN+rVV10 relaxation in a fixed cell, 6 runs (16 atoms, 72 k-points): from 21 s (1 step) to 51 s (5 steps) on 16 vCPUs (AMD EPYC), summing to 3.6 min.", "r²SCAN+rVV10 single point with band energies, 3 runs (16 atoms, 54 k-points, bands at 33 k-points): 17 to 23 s each on 16 vCPUs (AMD EPYC), summing to 58 s.", "Together these used 74 vCPU-minutes."]}}